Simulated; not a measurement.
{"formula": "WSe2", "space_group": "P6_3/mmc", "property": "point defect", "of": {"defect": "Ta on W's site"}, "method": {"name": "HSE06 supercell at one k-point, with the atoms relaxed from where r²SCAN+rVV10 left them after a search in PBEsol, and corrected for its size, with r²SCAN+rVV10's changes of energy in a larger supercell of 114 atoms", "program": "VASP 6.6.1, with our DFT code for the band gap and the permittivities, and pydefect 0.10.1 for the correction", "known_error": "Only two deep acceptors' levels were checked, which were 0.06 and 0.13 eV deeper than measured; those tests had no larger supercell and no relaxation in the hybrid."}, "notes": ["Charges from +1 to −1 were calculated, in a supercell of 54 atoms whose images lie 9.9 Å apart. There, at one mean-value k-point, away from Γ, VASP relaxed ten defect structures with PBEsol, and then, with r²SCAN+rVV10, the best at each charge that the defect held. A relaxation stops, often at its first step in the second functional, once it is predicted to gain under 4 meV more in the first or 8 meV in the second, and that gain is counted. One that runs out of steps may have up to 50 meV left. The size correction (after Kumagai and Oba) uses a static permittivity of 6.4 to 14.6 by axis.", "Where Ta has a partly filled d or f shell, its levels are less sure, since its starting structures and spins are r²SCAN's, and a hybrid too can misplace such a shell.", "Only the nearest neighbours are listed, so longer bonds may be left out.", "The remaining notes are on the crystal's structure and ground state.", "The gap in r²SCAN+rVV10 is typically 20 to 30% too narrow, by our tests."], "caution": "Some of these results are doubtful; see the notes after them.", "structure": {"cell": {"a": 3.3, "c": 13.149}, "sites": [["W", "2c", "1/3", "2/3", 0.25], ["Se", "4f", "1/3", "2/3", 0.6233]], "relaxed_in": "r²SCAN+rVV10", "starting_structure": "a measured one from the Crystallography Open Database"}, "values": {"host_band_gap_eV": 1.52, "stable_charges": [0, -1], "transition_levels": [{"charges": "0/-1", "above_valence_band_eV": null, "below_conduction_band_eV": null}]}, "ground_state": {"method": "r²SCAN+rVV10", "program": "our DFT code", "energy_above_hull_meV_per_atom": 0, "magnetic_order": "none"}, "notes_on_the_results": {"notes": ["VASP then relaxed the perfect cell and three of the defect's structures in HSE06, on the same lattice but without dispersion forces. The perfect cell's atoms moved by up to 0.02 Å, which gained 0.13 eV, and the defect's structures were given the same moves beforehand. The valence-band top is the perfect cell's highest level, moved by r²SCAN's step from its k-point to the true top. The gap of 1.52 eV is HSE06's by our DFT code on r²SCAN's structure, plus the 0.02 eV by which relaxing widened it at the cell's k-point. These values leave out spin–orbit coupling, which narrows the ground state's gap by 0.08 eV.", "A carrier is widely spread in the hybrid. In so small a cell its exchange with itself and the size correction then make its level too deep, so that isn't settled. In our tests such acceptors came out 0.15 to 0.35 eV deeper than measured.", "With r²SCAN+rVV10, VASP also relaxed the states that are stable or nearly so in a larger supercell, of 114 atoms whose images lie 14.4 Å apart, and corrected them likewise. That changed their energies by −0.05 eV at +1, −0.05 eV at 0 and −0.06 eV at −1. HSE06 wasn't run in that cell, and its energies at those charges are given the same changes.", "As the Fermi level rises through the gap, the defect's charge goes from 0 to −1. (0/−1) isn't settled, and came out 0.21 eV above the valence-band top and 1.31 eV below the conduction-band bottom. No positive state was found to be stable in the gap (though the crossing (+1/0) lies only 0.09 eV inside the valence band).", "Counting from the valence-band top, the study from r²SCAN+rVV10's energies, in HSE06's gap of 1.50 eV on r²SCAN's structure, has (0/−1) shallow, about 0.093 eV from the valence-band top by a hydrogen-like model.", "At a charge of 0, with one unpaired electron, it has 6 Se at 2.55 Å, where W had 6 Se at 2.52 Å. At a charge of −1, it has 6 Se at 2.55 Å, where W had 6 Se at 2.52 Å.", "The defect's own relaxation in HSE06 gained 0.00 eV at +1, 0.00 eV at 0 and 0.00 eV at −1. At a charge of 0 a carrier has a wide orbital, which in so small a cell gains up to 0.12 eV too much by exchange with itself, so it may be bound that much less.", "The following capture's numbers are only for information, and aren't settled, since its level isn't. At a charge of 0 the defect can capture an electron from the conduction-band bottom, which frees 1.31 eV. The atoms then move, by 0.5 amu^½ Å in mass-weighted distance, and give 0.01 eV to phonons, so the emission peaks at 1.30 eV. They relax too little within the cell for the phonons' energy to be told from noise, but by a classical estimate the band is 0.05 eV wide at half its height at 300 K. The two states' parabolas cross 42.2 eV up, which is the classical barrier to capture without light. Any error in HSE06's gap passes into these energies."]}, "run_times": {"this_property": ["Our DFT code, r²SCAN single point, 2 runs (6 atoms): 4 s (363 k-points) and 6 s (98 k-points) on 4 vCPUs.", "Our DFT code, r²SCAN single point with band energies, 3 runs (6 atoms): from 4 s (98 k-points, bands at 27 k-points) to 15 s (243 k-points, bands at 4 k-points) on 4 vCPUs, summing to 28 s.", "Our DFT code, HSE06 single point with band energies (6 atoms, 128 k-points, bands at 3 k-points): 21 s on 16 vCPUs (AMD EPYC).", "Our DFT code, r²SCAN DFPT Γ-point phonons, permittivity and Born charges with their ground state (6 atoms, 128 k-points, 128-point k-mesh for the density and further k-points of its own for the field's response): 44 s on 4 vCPUs (AMD EPYC 9R45).", "pydefect, finite-size charge corrections, 16 runs: 2 to 3 s each on 4 vCPUs, summing to 34 s.", "Its runs, timed or not, include those on the perfect crystal, and the semilocal search for the defect's structures."]}}